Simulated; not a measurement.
{"series": "Capture at the (+3/+2) level of S_O in β-Ga₂O₃, alone and with a neighbouring defect", "what_changes": "the neighbour", "about": "These values are gathered from the members' own records, and the series may have further members that aren't given here. A pair of members is compared in the methods that have both. The methods disagree on it if two put it in opposite orders, each by more than any stated margin, and it's otherwise too close to tell if one is within that margin. Signs are counted likewise. A percentage is null where the mean size is within the margin. Agreement between methods doesn't show that they're right.", "quantities": [{"quantity": "the level above the valence band, in eV", "methods_and_checks": ["DFT, in supercells of 120 to 224 sites, with the screened hybrid HSE06, r²SCAN with 1/ε∞ of exact exchange (DD-r²SCAN), the middle-range hybrid HISS and plain r²SCAN. Each has its own band edges and its own curves, along the line between the two charges' minima. A small v is a vacancy. HSE06's levels passed their lab check, missing 55 measured ones, mostly in Si, Ge and GaN, by 0.13 eV on average (10% of the gap), while HISS's and r²SCAN's failed it. HSE06's differences within a host missed by 0.14 eV, nearly their own mean size, its only three in oxides were about 0.4 eV too shallow, and no gate oxide or silicon nitride was checked."], "members": [{"member": "S_O", "note": "It lies on site 1 of O's 3 kinds (3 Ga at a mean 1.91 Å in the crystal). +3 is never the stable charge. It's outside the gap in r²SCAN.", "HISS": 1.09}, {"member": "S_O–v_Ga", "note": "It lies on site 1 of Ga's 2 kinds (4 O at a mean 1.84 Å in the crystal) and site 3 of O's 3 kinds (3 Ga at a mean 1.87 Å in the crystal). +2 is never the stable charge. Its own record has further notes. In S_O–v_Ga(+3), S has left its site. In S_O–v_Ga(+2), S has left its site. The search for starts, in HSE06 or r²SCAN, met a state well under its own lowest S_O–v_Ga(+3), at this charge or another, in which the host had rearranged further or another defect had formed. That state wasn't taken as a start. The search for starts, in HSE06 or r²SCAN, met a state well under its own lowest S_O–v_Ga(+2), at this charge or another, in which the host had rearranged further or another defect had formed. That state wasn't taken as a start.", "HSE06": 3.37, "DD-r²SCAN": 4.11, "HISS": 4.15, "r²SCAN": 2.39}, {"member": "S_O–v_O", "note": "It lies on site 1 of O's 3 kinds (3 Ga at a mean 1.91 Å in the crystal) and site 2 of O's 3 kinds (4 Ga at a mean 2.01 Å in the crystal). +3 is never the stable charge. Its own record has further notes. Its +3 is a form that was reached from a neighbouring charge, 0.29 eV (7% of the gap) under the search's, and other members may have such a form uncounted. It's outside the gap in r²SCAN.", "DD-r²SCAN": 1.05, "HISS": 0.9}, {"member": "S_O–H_i", "note": "It lies on site 1 of O's 3 kinds (3 Ga at a mean 1.91 Å in the crystal). +2 is never the stable charge. Its own record has further notes.", "HSE06": 1.86, "DD-r²SCAN": 2.43, "HISS": 2.52, "r²SCAN": 0.69}, {"member": "Li_Ga–S_O", "note": "It lies on site 2 of Ga's 2 kinds (6 O at a mean 2.00 Å in the crystal) and site 2 of O's 3 kinds (4 Ga at a mean 2.01 Å in the crystal). +3 is never the stable charge. Its own record has further notes. In Li_Ga–S_O(+3), Li has left its site. In Li_Ga–S_O(+3), S has left its site. In Li_Ga–S_O(+2), Li has left its site. In Li_Ga–S_O(+2), S has left its site. Its +3 is a form that was reached from a neighbouring charge, 0.19 eV (5% of the gap) under the search's, and other members may have such a form uncounted.", "HSE06": 1.77, "DD-r²SCAN": 2.52, "HISS": 2.36, "r²SCAN": 0.92}, {"member": "S_O–Li_i", "note": "It lies on site 1 of O's 3 kinds (3 Ga at a mean 1.91 Å in the crystal). +2 is never the stable charge. Its own record has further notes.", "HSE06": 1.86, "DD-r²SCAN": 2.43, "HISS": 2.53, "r²SCAN": 0.69}, {"member": "C_O–S_O", "note": "It lies on site 1 of O's 3 kinds (3 Ga at a mean 1.91 Å in the crystal) and site 1 of O's 3 kinds (3 Ga at a mean 1.91 Å in the crystal). +3 is never the stable charge. Its own record has further notes. In C_O–S_O(+3), C has left its site. In C_O–S_O(+2), C has left its site.", "HSE06": 1.64, "DD-r²SCAN": 2.49, "HISS": 2.36, "r²SCAN": 0.82}, {"member": "N_O–S_O", "note": "It lies on site 1 of O's 3 kinds (3 Ga at a mean 1.91 Å in the crystal) and site 1 of O's 3 kinds (3 Ga at a mean 1.91 Å in the crystal). +2 is never the stable charge. Its own record has further notes. In N_O–S_O(+3), S has left its site.", "HSE06": 1.53, "HISS": 2.16, "r²SCAN": 0.46}, {"member": "F_O–S_O", "note": "It lies on site 1 of O's 3 kinds (3 Ga at a mean 1.91 Å in the crystal) and site 1 of O's 3 kinds (3 Ga at a mean 1.91 Å in the crystal). +2 is never the stable charge. Its own record has further notes.", "DD-r²SCAN": 2.42, "r²SCAN": 0.66}, {"member": "Mg_Ga–S_O", "note": "It lies on site 1 of O's 3 kinds (3 Ga at a mean 1.91 Å in the crystal) and site 2 of Ga's 2 kinds (6 O at a mean 2.00 Å in the crystal). +2 is never the stable charge. Its own record has further notes. In Mg_Ga–S_O(+3), S has left its site.", "HSE06": 2.62, "DD-r²SCAN": 3.27, "HISS": 3.37, "r²SCAN": 1.53}, {"member": "Al_Ga–S_O", "note": "It lies on site 1 of O's 3 kinds (3 Ga at a mean 1.91 Å in the crystal) and site 2 of Ga's 2 kinds (6 O at a mean 2.00 Å in the crystal). +3 is never the stable charge. Its own record has further notes. It's outside the gap in r²SCAN.", "HSE06": 0.6, "HISS": 1.15}, {"member": "S_O–Si_Ga", "note": "It lies on site 1 of Ga's 2 kinds (4 O at a mean 1.84 Å in the crystal) and site 1 of O's 3 kinds (3 Ga at a mean 1.91 Å in the crystal). +2 is never the stable charge. Its own record has further notes. The search for starts, in HSE06 or r²SCAN, met a state well under its own lowest S_O–Si_Ga(+3), at this charge or another, in which the host had rearranged further or another defect had formed. That state wasn't taken as a start.", "HSE06": 1.74, "DD-r²SCAN": 2.35, "HISS": 2.48}, {"member": "S_O–S_O", "note": "It lies on site 1 of O's 3 kinds (3 Ga at a mean 1.91 Å in the crystal) and site 1 of O's 3 kinds (3 Ga at a mean 1.91 Å in the crystal). +3 is never the stable charge. It's outside the gap in r²SCAN.", "DD-r²SCAN": 1.03, "r²SCAN": -0.26}, {"member": "Cl_O–S_O", "note": "It lies on site 1 of O's 3 kinds (3 Ga at a mean 1.91 Å in the crystal) and site 1 of O's 3 kinds (3 Ga at a mean 1.91 Å in the crystal). +2 is never the stable charge. Its own record has further notes.", "HSE06": 1.91, "DD-r²SCAN": 2.52, "HISS": 2.64}, {"member": "S_O–Ti_Ga", "note": "It lies on site 1 of O's 3 kinds (3 Ga at a mean 1.91 Å in the crystal) and site 2 of Ga's 2 kinds (6 O at a mean 2.00 Å in the crystal). +2 is never the stable charge. Its own record has further notes.", "HSE06": 1.86, "r²SCAN": 0.72}, {"member": "Fe_Ga–S_O", "note": "It lies on site 1 of O's 3 kinds (3 Ga at a mean 1.91 Å in the crystal) and site 2 of Ga's 2 kinds (6 O at a mean 2.00 Å in the crystal). +3 is never the stable charge. Its own record has further notes.", "DD-r²SCAN": 1.32}, {"member": "Ge_Ga–S_O", "note": "It lies on site 1 of O's 3 kinds (3 Ga at a mean 1.91 Å in the crystal) and site 2 of Ga's 2 kinds (6 O at a mean 2.00 Å in the crystal). +2 is never the stable charge. Its own record has further notes.", "r²SCAN": 0.56}, {"member": "S_O–Zr_Ga", "note": "It lies on site 1 of O's 3 kinds (3 Ga at a mean 1.91 Å in the crystal) and site 2 of Ga's 2 kinds (6 O at a mean 2.00 Å in the crystal). +2 is never the stable charge. Its own record has further notes.", "HSE06": 1.84, "DD-r²SCAN": 2.45, "HISS": 2.58, "r²SCAN": 0.72}, {"member": "In_Ga–S_O", "note": "It lies on site 1 of O's 3 kinds (3 Ga at a mean 1.91 Å in the crystal) and site 2 of Ga's 2 kinds (6 O at a mean 2.00 Å in the crystal). +3 is never the stable charge. Its own record has further notes. It's outside the gap in r²SCAN.", "HSE06": 0.46, "DD-r²SCAN": 1.1, "HISS": 0.97, "r²SCAN": -0.26}, {"member": "S_O–Sn_Ga", "note": "It lies on site 1 of O's 3 kinds (3 Ga at a mean 1.91 Å in the crystal) and site 2 of Ga's 2 kinds (6 O at a mean 2.00 Å in the crystal). +2 is never the stable charge. Its own record has further notes.", "HSE06": 1.75, "DD-r²SCAN": 2.36, "HISS": 2.5, "r²SCAN": 0.6}, {"member": "Hf_Ga–S_O", "note": "It lies on site 1 of O's 3 kinds (3 Ga at a mean 1.91 Å in the crystal) and site 2 of Ga's 2 kinds (6 O at a mean 2.00 Å in the crystal). +2 is never the stable charge. Its own record has further notes.", "HSE06": 1.86, "DD-r²SCAN": 2.46, "HISS": 2.6, "r²SCAN": 0.73}]}, {"quantity": "the mean of the two charges' relaxation energies, in eV", "methods_and_checks": ["DFT, in supercells of 120 to 224 sites, with the screened hybrid HSE06, r²SCAN with 1/ε∞ of exact exchange (DD-r²SCAN), the middle-range hybrid HISS and plain r²SCAN. Each has its own band edges and its own curves, along the line between the two charges' minima. A small v is a vacancy. These missed their lab check: 20 in HSE06, mostly in GaN, were too large by 0.17 eV on average (53% of their mean), as an offset and not a factor, though changes within a host were good to 28%."], "members": [{"member": "S_O", "note": "It lies on site 1 of O's 3 kinds (3 Ga at a mean 1.91 Å in the crystal). +3 is never the stable charge. r²SCAN's rests on an extended curve.", "DD-r²SCAN": 1.23, "r²SCAN": 0.97}, {"member": "S_O–v_Ga", "note": "It lies on site 1 of Ga's 2 kinds (4 O at a mean 1.84 Å in the crystal) and site 3 of O's 3 kinds (3 Ga at a mean 1.87 Å in the crystal). +2 is never the stable charge. Its own record has further notes. In S_O–v_Ga(+3), S has left its site. In S_O–v_Ga(+2), S has left its site. HSE06's, DD-r²SCAN's, HISS's and r²SCAN's rest on an extended curve."}, {"member": "S_O–v_O", "note": "It lies on site 1 of O's 3 kinds (3 Ga at a mean 1.91 Å in the crystal) and site 2 of O's 3 kinds (4 Ga at a mean 2.01 Å in the crystal). +3 is never the stable charge. Its own record has further notes. Its +3 is a form that was reached from a neighbouring charge, 0.29 eV (7% of the gap) under the search's, and other members may have such a form uncounted. r²SCAN's rests on an extended curve.", "DD-r²SCAN": 1.29, "HISS": 1.34, "r²SCAN": 1.01}, {"member": "S_O–H_i", "note": "It lies on site 1 of O's 3 kinds (3 Ga at a mean 1.91 Å in the crystal). +2 is never the stable charge. Its own record has further notes. HSE06's, DD-r²SCAN's, HISS's and r²SCAN's rest on an extended curve. In r²SCAN the relaxation energy of S_O–H_i(+3) is from a calculated point that the curves leave out, where the carrier has partly spread.", "HSE06": 2.68, "DD-r²SCAN": 3.0, "HISS": 3.22}, {"member": "Li_Ga–S_O", "note": "It lies on site 2 of Ga's 2 kinds (6 O at a mean 2.00 Å in the crystal) and site 2 of O's 3 kinds (4 Ga at a mean 2.01 Å in the crystal). +3 is never the stable charge. Its own record has further notes. In Li_Ga–S_O(+3), Li has left its site. In Li_Ga–S_O(+3), S has left its site. In Li_Ga–S_O(+2), Li has left its site. In Li_Ga–S_O(+2), S has left its site. Its +3 is a form that was reached from a neighbouring charge, 0.19 eV (5% of the gap) under the search's, and other members may have such a form uncounted. r²SCAN's rests on an extended curve.", "DD-r²SCAN": 1.82, "HISS": 1.86, "r²SCAN": 1.58}, {"member": "S_O–Li_i", "note": "It lies on site 1 of O's 3 kinds (3 Ga at a mean 1.91 Å in the crystal). +2 is never the stable charge. Its own record has further notes. HSE06's, DD-r²SCAN's, HISS's and r²SCAN's rest on an extended curve. In r²SCAN the relaxation energy of S_O–Li_i(+3) is from a calculated point that the curves leave out, where the carrier has partly spread.", "HSE06": 2.67, "DD-r²SCAN": 2.98, "HISS": 3.2}, {"member": "C_O–S_O", "note": "It lies on site 1 of O's 3 kinds (3 Ga at a mean 1.91 Å in the crystal) and site 1 of O's 3 kinds (3 Ga at a mean 1.91 Å in the crystal). +3 is never the stable charge. Its own record has further notes. In C_O–S_O(+3), C has left its site. In C_O–S_O(+2), C has left its site.", "HSE06": 1.48, "HISS": 1.69, "r²SCAN": 1.35}, {"member": "N_O–S_O", "note": "It lies on site 1 of O's 3 kinds (3 Ga at a mean 1.91 Å in the crystal) and site 1 of O's 3 kinds (3 Ga at a mean 1.91 Å in the crystal). +2 is never the stable charge. Its own record has further notes. In N_O–S_O(+3), S has left its site. HSE06's, DD-r²SCAN's, HISS's and r²SCAN's rest on an extended curve.", "HSE06": 2.59, "DD-r²SCAN": 2.85, "HISS": 2.98, "r²SCAN": 2.3}, {"member": "F_O–S_O", "note": "It lies on site 1 of O's 3 kinds (3 Ga at a mean 1.91 Å in the crystal) and site 1 of O's 3 kinds (3 Ga at a mean 1.91 Å in the crystal). +2 is never the stable charge. Its own record has further notes. HSE06's, DD-r²SCAN's and r²SCAN's rest on an extended curve. In r²SCAN the relaxation energy of F_O–S_O(+3) is from a calculated point that the curves leave out, where the carrier has partly spread.", "HSE06": 2.62, "DD-r²SCAN": 3.01}, {"member": "Mg_Ga–S_O", "note": "It lies on site 1 of O's 3 kinds (3 Ga at a mean 1.91 Å in the crystal) and site 2 of Ga's 2 kinds (6 O at a mean 2.00 Å in the crystal). +2 is never the stable charge. Its own record has further notes. In Mg_Ga–S_O(+3), S has left its site. HSE06's, DD-r²SCAN's, HISS's and r²SCAN's rest on an extended curve.", "HSE06": 2.77, "DD-r²SCAN": 2.87, "HISS": 3.04, "r²SCAN": 2.43}, {"member": "Al_Ga–S_O", "note": "It lies on site 1 of O's 3 kinds (3 Ga at a mean 1.91 Å in the crystal) and site 2 of Ga's 2 kinds (6 O at a mean 2.00 Å in the crystal). +3 is never the stable charge. Its own record has further notes. r²SCAN's rests on an extended curve.", "HSE06": 1.16, "DD-r²SCAN": 1.25, "HISS": 1.3, "r²SCAN": 1.01}, {"member": "S_O–Si_Ga", "note": "It lies on site 1 of Ga's 2 kinds (4 O at a mean 1.84 Å in the crystal) and site 1 of O's 3 kinds (3 Ga at a mean 1.91 Å in the crystal). +2 is never the stable charge. Its own record has further notes. HSE06's, DD-r²SCAN's, HISS's and r²SCAN's rest on an extended curve. In r²SCAN the relaxation energy of S_O–Si_Ga(+3) is from a calculated point that the curves leave out, where the carrier has partly spread.", "HSE06": 2.57, "DD-r²SCAN": 2.82, "HISS": 3.02}, {"member": "S_O–S_O", "note": "It lies on site 1 of O's 3 kinds (3 Ga at a mean 1.91 Å in the crystal) and site 1 of O's 3 kinds (3 Ga at a mean 1.91 Å in the crystal). +3 is never the stable charge. r²SCAN's rests on an extended curve.", "HSE06": 0.92, "DD-r²SCAN": 0.99, "HISS": 1.02, "r²SCAN": 0.78}, {"member": "Cl_O–S_O", "note": "It lies on site 1 of O's 3 kinds (3 Ga at a mean 1.91 Å in the crystal) and site 1 of O's 3 kinds (3 Ga at a mean 1.91 Å in the crystal). +2 is never the stable charge. Its own record has further notes. HSE06's, DD-r²SCAN's, HISS's and r²SCAN's rest on an extended curve. In r²SCAN the relaxation energy of Cl_O–S_O(+3) is from a calculated point that the curves leave out, where the carrier has partly spread.", "HSE06": 2.57, "DD-r²SCAN": 2.86, "HISS": 3.09}, {"member": "S_O–Ti_Ga", "note": "It lies on site 1 of O's 3 kinds (3 Ga at a mean 1.91 Å in the crystal) and site 2 of Ga's 2 kinds (6 O at a mean 2.00 Å in the crystal). +2 is never the stable charge. Its own record has further notes. In r²SCAN the relaxation energy of S_O–Ti_Ga(+3) is from a calculated point that the curves leave out, where the carrier has partly spread.", "HSE06": 2.25}, {"member": "Fe_Ga–S_O", "note": "It lies on site 1 of O's 3 kinds (3 Ga at a mean 1.91 Å in the crystal) and site 2 of Ga's 2 kinds (6 O at a mean 2.00 Å in the crystal). +3 is never the stable charge. Its own record has further notes.", "HSE06": 0.93, "DD-r²SCAN": 1.05, "HISS": 1.08, "r²SCAN": 0.74}, {"member": "Ge_Ga–S_O", "note": "It lies on site 1 of O's 3 kinds (3 Ga at a mean 1.91 Å in the crystal) and site 2 of Ga's 2 kinds (6 O at a mean 2.00 Å in the crystal). +2 is never the stable charge. Its own record has further notes. HSE06's, DD-r²SCAN's and r²SCAN's rest on an extended curve. In r²SCAN the relaxation energy of Ge_Ga–S_O(+3) is from a calculated point that the curves leave out, where the carrier has partly spread.", "HSE06": 2.61, "DD-r²SCAN": 2.99}, {"member": "S_O–Zr_Ga", "note": "It lies on site 1 of O's 3 kinds (3 Ga at a mean 1.91 Å in the crystal) and site 2 of Ga's 2 kinds (6 O at a mean 2.00 Å in the crystal). +2 is never the stable charge. Its own record has further notes. HSE06's and r²SCAN's rest on an extended curve. In r²SCAN the relaxation energy of S_O–Zr_Ga(+3) is from a calculated point that the curves leave out, where the carrier has partly spread.", "HSE06": 2.56, "DD-r²SCAN": 2.73, "HISS": 2.87}, {"member": "In_Ga–S_O", "note": "It lies on site 1 of O's 3 kinds (3 Ga at a mean 1.91 Å in the crystal) and site 2 of Ga's 2 kinds (6 O at a mean 2.00 Å in the crystal). +3 is never the stable charge. Its own record has further notes. r²SCAN's rests on an extended curve.", "HSE06": 1.1, "DD-r²SCAN": 1.19, "HISS": 1.25, "r²SCAN": 0.92}, {"member": "S_O–Sn_Ga", "note": "It lies on site 1 of O's 3 kinds (3 Ga at a mean 1.91 Å in the crystal) and site 2 of Ga's 2 kinds (6 O at a mean 2.00 Å in the crystal). +2 is never the stable charge. Its own record has further notes. HSE06's and r²SCAN's rest on an extended curve.", "HSE06": 2.48, "DD-r²SCAN": 2.7, "HISS": 2.82}, {"member": "Hf_Ga–S_O", "note": "It lies on site 1 of O's 3 kinds (3 Ga at a mean 1.91 Å in the crystal) and site 2 of Ga's 2 kinds (6 O at a mean 2.00 Å in the crystal). +2 is never the stable charge. Its own record has further notes. HSE06's, HISS's and r²SCAN's rest on an extended curve. In r²SCAN the relaxation energy of Hf_Ga–S_O(+3) is from a calculated point that the curves leave out, where the carrier has partly spread.", "HSE06": 2.56, "DD-r²SCAN": 2.75, "HISS": 2.93}]}, {"quantity": "the classical barrier to capturing an electron, in eV, where the level is in the gap and the curves give one under 2.5", "methods_and_checks": ["DFT, in supercells of 120 to 224 sites, with the screened hybrid HSE06, r²SCAN with 1/ε∞ of exact exchange (DD-r²SCAN), the middle-range hybrid HISS and plain r²SCAN. Each has its own band edges and its own curves, along the line between the two charges' minima. A small v is a vacancy. These missed their lab check: half of 16 in HSE06 were 0.12 to 2.3 eV where the measured activation energy is under 0.09, so a high one doesn't show that the real capture is slow."], "members": [{"member": "S_O", "note": "It lies on site 1 of O's 3 kinds (3 Ga at a mean 1.91 Å in the crystal). +3 is never the stable charge."}, {"member": "S_O–v_Ga", "note": "It lies on site 1 of Ga's 2 kinds (4 O at a mean 1.84 Å in the crystal) and site 3 of O's 3 kinds (3 Ga at a mean 1.87 Å in the crystal). +2 is never the stable charge. Its own record has further notes. In S_O–v_Ga(+3), S has left its site. In S_O–v_Ga(+2), S has left its site. HSE06's, DD-r²SCAN's, HISS's and r²SCAN's rest on an extended curve.", "DD-r²SCAN": 0.01, "HISS": 0.05}, {"member": "S_O–v_O", "note": "It lies on site 1 of O's 3 kinds (3 Ga at a mean 1.91 Å in the crystal) and site 2 of O's 3 kinds (4 Ga at a mean 2.01 Å in the crystal). +3 is never the stable charge. Its own record has further notes. Its +3 is a form that was reached from a neighbouring charge, 0.29 eV (7% of the gap) under the search's, and other members may have such a form uncounted. HSE06's, DD-r²SCAN's and HISS's rest on an extended curve."}, {"member": "S_O–H_i", "note": "It lies on site 1 of O's 3 kinds (3 Ga at a mean 1.91 Å in the crystal). +2 is never the stable charge. Its own record has further notes. HSE06's, DD-r²SCAN's, HISS's and r²SCAN's rest on an extended curve.", "HSE06": 0.0, "DD-r²SCAN": 0.02, "HISS": 0.0, "r²SCAN": 0.01}, {"member": "Li_Ga–S_O", "note": "It lies on site 2 of Ga's 2 kinds (6 O at a mean 2.00 Å in the crystal) and site 2 of O's 3 kinds (4 Ga at a mean 2.01 Å in the crystal). +3 is never the stable charge. Its own record has further notes. In Li_Ga–S_O(+3), Li has left its site. In Li_Ga–S_O(+3), S has left its site. In Li_Ga–S_O(+2), Li has left its site. In Li_Ga–S_O(+2), S has left its site. Its +3 is a form that was reached from a neighbouring charge, 0.19 eV (5% of the gap) under the search's, and other members may have such a form uncounted."}, {"member": "S_O–Li_i", "note": "It lies on site 1 of O's 3 kinds (3 Ga at a mean 1.91 Å in the crystal). +2 is never the stable charge. Its own record has further notes. HSE06's, DD-r²SCAN's, HISS's and r²SCAN's rest on an extended curve.", "HSE06": 0.01, "DD-r²SCAN": 0.01, "HISS": 0.0, "r²SCAN": 0.01}, {"member": "C_O–S_O", "note": "It lies on site 1 of O's 3 kinds (3 Ga at a mean 1.91 Å in the crystal) and site 1 of O's 3 kinds (3 Ga at a mean 1.91 Å in the crystal). +3 is never the stable charge. Its own record has further notes. In C_O–S_O(+3), C has left its site. In C_O–S_O(+2), C has left its site.", "r²SCAN": 0.08}, {"member": "N_O–S_O", "note": "It lies on site 1 of O's 3 kinds (3 Ga at a mean 1.91 Å in the crystal) and site 1 of O's 3 kinds (3 Ga at a mean 1.91 Å in the crystal). +2 is never the stable charge. Its own record has further notes. In N_O–S_O(+3), S has left its site. HSE06's, DD-r²SCAN's, HISS's and r²SCAN's rest on an extended curve.", "DD-r²SCAN": 0.02, "HISS": 0.08}, {"member": "F_O–S_O", "note": "It lies on site 1 of O's 3 kinds (3 Ga at a mean 1.91 Å in the crystal) and site 1 of O's 3 kinds (3 Ga at a mean 1.91 Å in the crystal). +2 is never the stable charge. Its own record has further notes. HSE06's, DD-r²SCAN's and r²SCAN's rest on an extended curve.", "HSE06": 0.01, "DD-r²SCAN": 0.01, "r²SCAN": 0.01}, {"member": "Mg_Ga–S_O", "note": "It lies on site 1 of O's 3 kinds (3 Ga at a mean 1.91 Å in the crystal) and site 2 of Ga's 2 kinds (6 O at a mean 2.00 Å in the crystal). +2 is never the stable charge. Its own record has further notes. In Mg_Ga–S_O(+3), S has left its site. HSE06's, DD-r²SCAN's, HISS's and r²SCAN's rest on an extended curve.", "DD-r²SCAN": 0.02, "HISS": 0.08}, {"member": "Al_Ga–S_O", "note": "It lies on site 1 of O's 3 kinds (3 Ga at a mean 1.91 Å in the crystal) and site 2 of Ga's 2 kinds (6 O at a mean 2.00 Å in the crystal). +3 is never the stable charge. Its own record has further notes."}, {"member": "S_O–Si_Ga", "note": "It lies on site 1 of Ga's 2 kinds (4 O at a mean 1.84 Å in the crystal) and site 1 of O's 3 kinds (3 Ga at a mean 1.91 Å in the crystal). +2 is never the stable charge. Its own record has further notes. HSE06's, DD-r²SCAN's, HISS's and r²SCAN's rest on an extended curve.", "HSE06": 0.0, "DD-r²SCAN": 0.04, "HISS": 0.0, "r²SCAN": 0.0}, {"member": "S_O–S_O", "note": "It lies on site 1 of O's 3 kinds (3 Ga at a mean 1.91 Å in the crystal) and site 1 of O's 3 kinds (3 Ga at a mean 1.91 Å in the crystal). +3 is never the stable charge."}, {"member": "Cl_O–S_O", "note": "It lies on site 1 of O's 3 kinds (3 Ga at a mean 1.91 Å in the crystal) and site 1 of O's 3 kinds (3 Ga at a mean 1.91 Å in the crystal). +2 is never the stable charge. Its own record has further notes. HSE06's, DD-r²SCAN's, HISS's and r²SCAN's rest on an extended curve.", "HSE06": 0.0, "DD-r²SCAN": 0.02, "HISS": 0.0, "r²SCAN": 0.01}, {"member": "S_O–Ti_Ga", "note": "It lies on site 1 of O's 3 kinds (3 Ga at a mean 1.91 Å in the crystal) and site 2 of Ga's 2 kinds (6 O at a mean 2.00 Å in the crystal). +2 is never the stable charge. Its own record has further notes. r²SCAN's rests on an extended curve. In HSE06 the carrier moves to other atoms on the way to the conduction band, and the curves follow it.", "r²SCAN": 0.01}, {"member": "Fe_Ga–S_O", "note": "It lies on site 1 of O's 3 kinds (3 Ga at a mean 1.91 Å in the crystal) and site 2 of Ga's 2 kinds (6 O at a mean 2.00 Å in the crystal). +3 is never the stable charge. Its own record has further notes."}, {"member": "Ge_Ga–S_O", "note": "It lies on site 1 of O's 3 kinds (3 Ga at a mean 1.91 Å in the crystal) and site 2 of Ga's 2 kinds (6 O at a mean 2.00 Å in the crystal). +2 is never the stable charge. Its own record has further notes. HSE06's, DD-r²SCAN's and r²SCAN's rest on an extended curve.", "HSE06": 0.0, "DD-r²SCAN": 0.04, "r²SCAN": 0.0}, {"member": "S_O–Zr_Ga", "note": "It lies on site 1 of O's 3 kinds (3 Ga at a mean 1.91 Å in the crystal) and site 2 of Ga's 2 kinds (6 O at a mean 2.00 Å in the crystal). +2 is never the stable charge. Its own record has further notes. HSE06's, DD-r²SCAN's, HISS's and r²SCAN's rest on an extended curve.", "HSE06": 0.0, "HISS": 0.04, "r²SCAN": 0.0}, {"member": "In_Ga–S_O", "note": "It lies on site 1 of O's 3 kinds (3 Ga at a mean 1.91 Å in the crystal) and site 2 of Ga's 2 kinds (6 O at a mean 2.00 Å in the crystal). +3 is never the stable charge. Its own record has further notes."}, {"member": "S_O–Sn_Ga", "note": "It lies on site 1 of O's 3 kinds (3 Ga at a mean 1.91 Å in the crystal) and site 2 of Ga's 2 kinds (6 O at a mean 2.00 Å in the crystal). +2 is never the stable charge. Its own record has further notes. HSE06's, DD-r²SCAN's, HISS's and r²SCAN's rest on an extended curve.", "HSE06": 0.01, "HISS": 0.06, "r²SCAN": 0.0}, {"member": "Hf_Ga–S_O", "note": "It lies on site 1 of O's 3 kinds (3 Ga at a mean 1.91 Å in the crystal) and site 2 of Ga's 2 kinds (6 O at a mean 2.00 Å in the crystal). +2 is never the stable charge. Its own record has further notes. HSE06's, DD-r²SCAN's, HISS's and r²SCAN's rest on an extended curve.", "HSE06": 0.0, "HISS": 0.01, "r²SCAN": 0.0}]}, {"quantity": "the classical barrier to capturing a hole, in eV, where the level is in the gap and the curves give one under 2.5", "methods_and_checks": ["DFT, in supercells of 120 to 224 sites, with the screened hybrid HSE06, r²SCAN with 1/ε∞ of exact exchange (DD-r²SCAN), the middle-range hybrid HISS and plain r²SCAN. Each has its own band edges and its own curves, along the line between the two charges' minima. A small v is a vacancy. These missed their lab check: half of 16 in HSE06 were 0.12 to 2.3 eV where the measured activation energy is under 0.09, so a high one doesn't show that the real capture is slow."], "members": [{"member": "S_O", "note": "It lies on site 1 of O's 3 kinds (3 Ga at a mean 1.91 Å in the crystal). +3 is never the stable charge.", "HSE06": 0.07, "DD-r²SCAN": 0.0, "HISS": 0.0}, {"member": "S_O–v_Ga", "note": "It lies on site 1 of Ga's 2 kinds (4 O at a mean 1.84 Å in the crystal) and site 3 of O's 3 kinds (3 Ga at a mean 1.87 Å in the crystal). +2 is never the stable charge. Its own record has further notes. In S_O–v_Ga(+3), S has left its site. In S_O–v_Ga(+2), S has left its site."}, {"member": "S_O–v_O", "note": "It lies on site 1 of O's 3 kinds (3 Ga at a mean 1.91 Å in the crystal) and site 2 of O's 3 kinds (4 Ga at a mean 2.01 Å in the crystal). +3 is never the stable charge. Its own record has further notes. Its +3 is a form that was reached from a neighbouring charge, 0.29 eV (7% of the gap) under the search's, and other members may have such a form uncounted.", "DD-r²SCAN": 0.0, "HISS": 0.02}, {"member": "S_O–H_i", "note": "It lies on site 1 of O's 3 kinds (3 Ga at a mean 1.91 Å in the crystal). +2 is never the stable charge. Its own record has further notes."}, {"member": "Li_Ga–S_O", "note": "It lies on site 2 of Ga's 2 kinds (6 O at a mean 2.00 Å in the crystal) and site 2 of O's 3 kinds (4 Ga at a mean 2.01 Å in the crystal). +3 is never the stable charge. Its own record has further notes. In Li_Ga–S_O(+3), Li has left its site. In Li_Ga–S_O(+3), S has left its site. In Li_Ga–S_O(+2), Li has left its site. In Li_Ga–S_O(+2), S has left its site. Its +3 is a form that was reached from a neighbouring charge, 0.19 eV (5% of the gap) under the search's, and other members may have such a form uncounted.", "HSE06": 0.0, "HISS": 0.04}, {"member": "S_O–Li_i", "note": "It lies on site 1 of O's 3 kinds (3 Ga at a mean 1.91 Å in the crystal). +2 is never the stable charge. Its own record has further notes."}, {"member": "C_O–S_O", "note": "It lies on site 1 of O's 3 kinds (3 Ga at a mean 1.91 Å in the crystal) and site 1 of O's 3 kinds (3 Ga at a mean 1.91 Å in the crystal). +3 is never the stable charge. Its own record has further notes. In C_O–S_O(+3), C has left its site. In C_O–S_O(+2), C has left its site.", "HSE06": 0.05, "r²SCAN": 0.03}, {"member": "N_O–S_O", "note": "It lies on site 1 of O's 3 kinds (3 Ga at a mean 1.91 Å in the crystal) and site 1 of O's 3 kinds (3 Ga at a mean 1.91 Å in the crystal). +2 is never the stable charge. Its own record has further notes. In N_O–S_O(+3), S has left its site.", "HSE06": 0.07, "DD-r²SCAN": 0.01, "HISS": 0.0}, {"member": "F_O–S_O", "note": "It lies on site 1 of O's 3 kinds (3 Ga at a mean 1.91 Å in the crystal) and site 1 of O's 3 kinds (3 Ga at a mean 1.91 Å in the crystal). +2 is never the stable charge. Its own record has further notes."}, {"member": "Mg_Ga–S_O", "note": "It lies on site 1 of O's 3 kinds (3 Ga at a mean 1.91 Å in the crystal) and site 2 of Ga's 2 kinds (6 O at a mean 2.00 Å in the crystal). +2 is never the stable charge. Its own record has further notes. In Mg_Ga–S_O(+3), S has left its site.", "HSE06": 0.01, "DD-r²SCAN": 0.0, "HISS": 0.0}, {"member": "Al_Ga–S_O", "note": "It lies on site 1 of O's 3 kinds (3 Ga at a mean 1.91 Å in the crystal) and site 2 of Ga's 2 kinds (6 O at a mean 2.00 Å in the crystal). +3 is never the stable charge. Its own record has further notes. DD-r²SCAN's rests on an extended curve.", "HSE06": 0.06, "DD-r²SCAN": 0.0, "HISS": 0.0}, {"member": "S_O–Si_Ga", "note": "It lies on site 1 of Ga's 2 kinds (4 O at a mean 1.84 Å in the crystal) and site 1 of O's 3 kinds (3 Ga at a mean 1.91 Å in the crystal). +2 is never the stable charge. Its own record has further notes.", "DD-r²SCAN": 0.06, "HISS": 0.09}, {"member": "S_O–S_O", "note": "It lies on site 1 of O's 3 kinds (3 Ga at a mean 1.91 Å in the crystal) and site 1 of O's 3 kinds (3 Ga at a mean 1.91 Å in the crystal). +3 is never the stable charge.", "HSE06": 0.06, "DD-r²SCAN": 0.0, "HISS": 0.0}, {"member": "Cl_O–S_O", "note": "It lies on site 1 of O's 3 kinds (3 Ga at a mean 1.91 Å in the crystal) and site 1 of O's 3 kinds (3 Ga at a mean 1.91 Å in the crystal). +2 is never the stable charge. Its own record has further notes.", "DD-r²SCAN": 0.05, "HISS": 0.09}, {"member": "S_O–Ti_Ga", "note": "It lies on site 1 of O's 3 kinds (3 Ga at a mean 1.91 Å in the crystal) and site 2 of Ga's 2 kinds (6 O at a mean 2.00 Å in the crystal). +2 is never the stable charge. Its own record has further notes."}, {"member": "Fe_Ga–S_O", "note": "It lies on site 1 of O's 3 kinds (3 Ga at a mean 1.91 Å in the crystal) and site 2 of Ga's 2 kinds (6 O at a mean 2.00 Å in the crystal). +3 is never the stable charge. Its own record has further notes.", "HSE06": 0.0, "DD-r²SCAN": 0.03, "HISS": 0.01, "r²SCAN": 0.07}, {"member": "Ge_Ga–S_O", "note": "It lies on site 1 of O's 3 kinds (3 Ga at a mean 1.91 Å in the crystal) and site 2 of Ga's 2 kinds (6 O at a mean 2.00 Å in the crystal). +2 is never the stable charge. Its own record has further notes."}, {"member": "S_O–Zr_Ga", "note": "It lies on site 1 of O's 3 kinds (3 Ga at a mean 1.91 Å in the crystal) and site 2 of Ga's 2 kinds (6 O at a mean 2.00 Å in the crystal). +2 is never the stable charge. Its own record has further notes.", "DD-r²SCAN": 0.05, "HISS": 0.06}, {"member": "In_Ga–S_O", "note": "It lies on site 1 of O's 3 kinds (3 Ga at a mean 1.91 Å in the crystal) and site 2 of Ga's 2 kinds (6 O at a mean 2.00 Å in the crystal). +3 is never the stable charge. Its own record has further notes.", "HSE06": 0.09, "DD-r²SCAN": 0.0, "HISS": 0.01}, {"member": "S_O–Sn_Ga", "note": "It lies on site 1 of O's 3 kinds (3 Ga at a mean 1.91 Å in the crystal) and site 2 of Ga's 2 kinds (6 O at a mean 2.00 Å in the crystal). +2 is never the stable charge. Its own record has further notes.", "DD-r²SCAN": 0.06, "HISS": 0.07}, {"member": "Hf_Ga–S_O", "note": "It lies on site 1 of O's 3 kinds (3 Ga at a mean 1.91 Å in the crystal) and site 2 of Ga's 2 kinds (6 O at a mean 2.00 Å in the crystal). +2 is never the stable charge. Its own record has further notes.", "DD-r²SCAN": 0.05, "HISS": 0.06}]}]}